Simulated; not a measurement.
{"formula": "ScTi2Zn2", "space_group": "C2/m", "property": "magnetic moments under pressure", "method": {"name": "r²SCAN, from cells of slightly less and more volume with the shape and atoms relaxed, at 0 K", "program": "dft", "known_error": "In our tests of r²SCAN on three strongly magnetic metals, the net moment's fall with pressure was within 12% of the measured one in two of them, but three times too small in YFe₂, and in 29 crystals whose d ln m/d ln V was 1 or more, another meta-GGA found no magnetic order in half, and typically differed by a factor of two in the rest."}, "notes": ["The remaining notes are on the crystal's structure and ground state.", "A non-collinear magnetic order, of which none was calculated, may be lower.", "r²SCAN can give a metal moments that are too large, or that the real one lacks, and can choose the wrong order."], "caution": "The crystal's structure or ground state is in some doubt; see the notes after the results.", "values": {"log_moment_slope_with_log_volume": 1.46, "hydrostatic_bulk_modulus_GPa": 98.5}, "structure": {"cell": {"a": 24.01, "b": 3.075, "c": 4.582, "beta": 91.42}, "sites": [["Sc", "4i", 0.1534, 0, 0.2374], ["Ti", "4i", 0.0416, 0, 0.7201], ["Ti", "4i", 0.2337, 0, 0.7478], ["Zn", "4i", 0.3662, 0, 0.2642], ["Zn", "4i", 0.4469, 0, 0.7791]], "relaxed_in": "r²SCAN", "starting_structure": "a calculated one from the Alexandria database"}, "ground_state": {"method": "r²SCAN", "program": "dft", "energy_above_hull_meV_per_atom": 58, "magnetic_order": "antiferromagnetic"}, "notes_on_the_results": {"notes": ["With 2% less and more volume (steps of 0.02 in ln V), and the shape and atoms relaxed, in the same magnetic order, the pressure changes by +2.05 and −1.89 GPa, which is a bulk modulus of 98.5 GPa. Each 1% of volume changes a by 0.18%, b by 0.42% and c by 0.40%, and the angles too.", "The integral of the spin density's size, which is 0.25 μB per atom, changes by −2.88% when squeezed and by +2.97% when stretched, so d ln m/d ln V is 1.46.", "The remaining notes are on the crystal's structure and ground state.", "The crystal's relaxation began in space group Cmcm with 10 atoms in the primitive cell, and didn't keep that symmetry.", "Against the structure on which the magnetic orders were first compared, the lowest one's relaxation strains the crystal by up to 2.1% and shifts atoms by up to 0.17 Å."]}, "run_times": {"this_property": ["r²SCAN relaxation in a fixed cell, 9 runs (20 atoms, 320 k-points, spin-polarised): from 47 s (2 steps) to 5.4 min (4 steps) on 16 vCPUs, summing to 22 min."]}}